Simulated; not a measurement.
{"formula": "Fr2AuSbCl6", "space_group": "Fm-3m", "property": "refractive index and optical absorption", "method": {"name": "r²SCAN+rVV10 by independent particles, moved to HSE06's gap, without excitons, local fields, phonons or spin–orbit coupling", "program": "dft", "known_error": "In our tests on 54 crystals with direct gaps over 1.2 eV, it missed the refractive index measured below the gap by 3% on average, while Abbe numbers were about a quarter too high, and absorption near the edge was often only half the measured."}, "notes": ["The onsets share the error of HSE06's gap. In our tests on 31 oxides and halides of Zn, Cd, Ga, In, Ge, Sn or Sb, HSE06's gap was nearly always narrower than the measured one, by 0.55 eV on average.", "Coordinates of k are in the reciprocal axes of the conventional cell.", "The remaining notes are on the crystal's structure and ground state.", "Nearly all the compounds of Fr from which the hull is built are copies of like elements' compounds, so a missing competing phase is likelier than usual."], "caution": "Some of these results are doubtful; see the notes after them.", "structure": {"cell": {"a": 10.647}, "sites": [["Fr", "8c", 0.25, 0.25, 0.25], ["Au", "4a", 0, 0, 0], ["Sb", "4b", 0.5, 0.5, 0.5], ["Cl", "24e", 0.251, 0, 0]], "relaxed_in": "r²SCAN+rVV10", "starting_structure": "a guess, made by putting other elements into a known structure and scaling its cell"}, "values": {"refractive_index_at_long_wavelengths": 2.4, "electronic_permittivity": 5.74, "refractive_index_at_589_nm": 3.18, "abbe_number": null, "onset_of_direct_absorption_at_1_per_μm_eV": 2.29, "onset_above_band_gap_eV": 1.35, "onset_of_direct_absorption_at_10_per_μm_eV": 2.29, "direct_absorption_at_589_nm_per_μm": 0, "efficiency_of_an_ideal_solar_cell_0.5_μm_thick_by_direct_absorption_percent": 5.1}, "ground_state": {"method": "r²SCAN+rVV10", "program": "dft", "energy_above_hull_meV_per_atom": 86, "magnetic_order": "none"}, "notes_on_the_results": {"notes": ["Every transition is moved up by 0.63 eV, which makes the least direct gap 2.29 eV, as in HSE06. The band gap in HSE06 is 0.94 eV, and without phonons nothing is absorbed between the two.", "The transition across r²SCAN+rVV10's least direct gap, at a point near k = (0.8, 0.35, 0.29), is allowed: its Kane energy 2|p|²/m is 2.34 eV, as a mean over polarisations.", "Up to 9 eV, the mean ε₂, smoothed by 0.1 eV, has peaks of 9.6 at 2.4 eV, 8.3 at 3.5 eV, 1.7 at 6.2 eV and 2.4 at 8.3 eV.", "The index doesn't rise from 656 nm to 486, where it is 2.84 and 2.02, so it has no Abbe number.", "Sunlight (AM1.5G) offers 51.5 mA/cm² above the band gap of 0.94 eV, of which a film 500 nm thick on a mirror, with no reflection at its front, absorbs 9.2 by direct transitions. With only the radiative loss of a perfect absorber with that gap, a film's efficiency would be 5.1%. With so indirect a gap a real film also absorbs with a phonon's help, as silicon does, and could be far more efficient.", "Spin–orbit coupling, which is left out, narrows the least direct gap by 0.11 eV, and may move the onsets by as much.", "The remaining notes are on the crystal's structure and ground state.", "In r²SCAN+rVV10, a gap as narrow as this crystal's is often half the real one, or less."]}, "run_times": {"this_property": ["HSE06 single point with band energies (10 atoms, 4×4×4 k-mesh, bands at 1 k-point): 16 s on 32 vCPUs (Intel Xeon).", "r²SCAN+rVV10 single point with independent-particle optics, 2 runs (10 atoms, 5×5×5 k-mesh): 39 s (1 k-point for the optics, 20 empty bands) and 2.5 min (54 empty bands, k·p interpolation between the k-points) on 4 vCPUs (Intel Xeon).", "Together these used 21 vCPU-minutes."]}}